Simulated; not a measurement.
{"material": "NbRh on Si(110)", "family": "metallic compounds on silicon and germanium", "design": {"semiconductor": "Si", "face": "(110)", "contact": "NbRh"}, "name": "NbRh on Si(110)", "semiconductor": "Si", "semiconductor_face": "(110)", "contact": "NbRh", "contact_structure": "relaxed from COD 2310202", "contact_space_group": "P4/mmm", "spin": "none, so any magnetic order is left out", "terminating_element": null, "segregated_element": null, "method": "Periodic cells of alternating semiconductor and contact, each with two interfaces and its own orientation of the contact, which takes the strain. The learned potential PET-MAD chose each cell's endings and arrangement. Our DFT code then relaxed all but the semiconductor's middle in r²SCAN (PAW, 480 eV). A barrier joins r²SCAN's Fermi level to the bulk's HSE06 band edges through the electrostatic potential in that middle, with spin–orbit coupling in the valence edge. It and the interface energy are means of the cell's two interfaces. The interface energy is against the bulk semiconductor and the strained contact, whose strain energy is the learned potential's, at the chemical potentials given, which are in the middle of any range that is left free, and against the pure element for any added atoms. That with no reservoir has each cell at the potentials that favour it least, of those that the two crystals allow. A relaxation has settled once its forces are under 0.12 eV/Å and the next step promises under 0.03 eV, or once they are under 0.35 eV/Å and two steps have gained under 0.03 eV.", "check_against_measurements": {"summary": "This method failed its comparison with measurements on such contacts. Against published barriers of 12 compound contacts on Si and Ge, half of them sputtered nitrides and most with one reading, it was 0.30 eV off (root mean square). The difference between two contacts was 0.36 eV off, which is worse than the 0.26 eV of predicting none, and had the right sign in only 7 of 18 pairs that differ by 0.2 eV or more. Three of the nitrides, including the worst miss, had an amorphous layer at the interface, which the calculation lacks, but it fails without them too. SiGe and interface energies are unchecked. So these values are this method's, and aren't known to be a real contact's.", "properties": {}}, "notes": ["every interface is clean and at 0 K; the search lets the outer 3 to 4 Å of each crystal mix, which for a reactive metal can take up most or all of the contact, as that may be only 11 Å thick", "the search is short and can miss the lowest arrangement, and the barriers have no image lowering or band bending", "the k-mesh is shifted to leave out the zone's centre, so states at a band's very edge aren't sampled; a negative barrier means that the Fermi level lies in the band, and its size is rough", "VASP supplied the band edges' small steps from the k-mesh to the true extrema, and the spin–orbit shift"], "caution": "Some of these results are doubtful; see the notes after them.", "electron_barrier_eV": 0.59, "hole_barrier_eV": 0.52, "hse06_band_gap_eV": 1.12, "interface_energy_J_per_m2": -0.42, "interface_energy_with_no_reservoir_J_per_m2": 0.04, "values_are": "means over the cells", "cells_without_a_result": 0, "barrier_standard_error_eV": 0.07, "barrier_standard_error_is": "from the 0.14 eV by which such a contact's cells usually scatter", "chemical_potentials_against_the_elements_eV": {"Si": 0.0, "Nb": -0.45, "Rh": -0.45}, "cells": [{"contact_face": "(110)", "contact_strains_percent": [4.4, -3.1], "area_angstrom2": 62.8, "formula": "Nb24Rh29Si78", "electron_barrier_eV": 0.56, "hole_barrier_eV": 0.56, "interface_energy_J_per_m2": -0.41, "rough_electron_barriers_at_the_semiconductors_upper_and_lower_faces_from_the_field_in_its_middle_eV": [0.47, 0.65], "depth_of_the_deepest_atom_whose_bonding_differs_from_the_bulks_angstrom": 4.1, "k_mesh": [6, 2, 1], "largest_force_eV_per_angstrom": 0.077, "relaxation_settled": true, "thickest_mixed_layer_angstrom": 3.1, "contact_atoms": 53, "contact_atoms_over_3.6_angstrom_from_the_semiconductors": 21, "structure_from_the_learned_potential": {"lattice_angstrom": [[0.0, 5.44, 0.0], [-11.539, 0.0, 0.0], [4.645, 1.719, 36.571]], "species": ["Rh", "Rh", "Nb", "Nb", "Nb", "Rh", "Rh", "Nb", "Si", "Si", "Si", "Nb", "Si", "Si", "Rh", "Rh", "Nb", "Si", "Rh", "Si", "Nb", "Rh", "Si", "Si", "Si", "Si", "Si", "Si", "Si", "Si", "Si", "Si", "Si", "Si", "Si", "Si", "Si", "Si", "Si", "Si", "Si", "Si", "Si", "Si", "Si", "Si", "Si", "Si", "Si", "Si", "Si", "Si", "Si", "Si", "Si", "Si", "Si", "Si", "Si", "Si", "Si", "Si", "Si", "Si", "Si", "Si", "Si", "Si", "Si", "Si", "Si", "Si", "Si", "Si", "Si", "Si", "Si", "Si", "Si", "Si", "Si", "Si", "Si", "Si", "Rh", "Si", "Si", "Si", "Rh", "Rh", "Si", "Rh", "Nb", "Si", "Rh", "Si", "Si", "Si", "Si", "Nb", "Nb", "Nb", "Rh", "Rh", "Nb", "Rh", "Rh", "Nb", "Nb", "Nb", "Nb", "Rh", "Rh", "Rh", "Rh", "Nb", "Nb", "Nb", "Nb", "Rh", "Rh", "Rh", "Rh", "Nb", "Nb", "Nb", "Nb", "Rh", "Rh", "Rh", "Rh"], "cartesian_positions_angstrom": [[-10.545, 1.878, -14.482], [-1.547, 4.562, -14.394], [-1.962, 1.968, -14.418], [-7.883, 2.028, -14.359], [-4.342, 4.009, -14.257], [-4.857, 1.323, -14.143], [-7.0, 4.703, -14.1], [-9.703, 4.819, -13.829], [-11.586, 3.287, -12.907], [-3.019, 0.256, -12.805], [-6.212, 2.795, -12.611], [-0.476, 0.6, -12.382], [-7.622, 0.663, -12.203], [-3.97, 2.338, -12.08], [-9.667, 1.883, -11.849], [-2.139, 3.789, -11.628], [-5.174, 5.022, -11.568], [-9.936, 4.976, -11.201], [-7.85, 3.909, -11.254], [-0.25, 2.436, -10.511], [-2.576, 1.098, -10.254], [-5.649, 2.197, -10.194], [-0.445, 4.804, -9.957], [-8.484, 2.06, -9.798], [-3.69, 3.602, -9.838], [-7.154, 5.454, -9.561], [-4.72, 0.27, -9.027], [-2.015, 2.504, -7.891], [-5.802, 2.696, -7.734], [-11.618, 3.948, -7.779], [-9.51, 2.801, -7.766], [-7.612, 4.205, -7.581], [-3.897, 4.013, -7.448], [-1.902, 1.365, -5.805], [-9.616, 1.39, -5.835], [-5.768, 1.371, -5.775], [0.002, -0.035, -5.854], [-7.686, 0.065, -5.687], [-3.827, 0.057, -5.675], [0.0, 4.08, -3.846], [-7.693, 4.08, -3.846], [-3.846, 4.08, -3.846], [-9.616, 2.72, -3.846], [-5.77, 2.72, -3.846], [-1.923, 2.72, -3.846], [-9.616, 1.36, -1.923], [-5.77, 1.36, -1.923], [-1.923, 1.36, -1.923], [-7.693, 0.0, -1.923], [-3.846, 0.0, -1.923], [0.0, 0.0, -1.923], [-7.693, 4.08, 0.0], [-3.846, 4.08, 0.0], [0.0, 4.08, 0.0], [-5.77, 2.72, 0.0], [-1.923, 2.72, 0.0], [-9.616, 2.72, 0.0], [-5.77, 1.36, 1.923], [-1.923, 1.36, 1.923], [-9.616, 1.36, 1.923], [-3.846, 0.0, 1.923], [0.0, 0.0, 1.923], [-7.693, 0.0, 1.923], [-3.846, 4.08, 3.846], [0.0, 4.08, 3.846], [-7.693, 4.08, 3.846], [-1.923, 2.72, 3.846], [-9.616, 2.72, 3.846], [-5.77, 2.72, 3.846], [-1.911, 1.376, 5.786], [-9.629, 1.366, 5.802], [-5.781, 1.34, 5.776], [-0.006, 0.03, 5.708], [-7.707, -0.024, 5.79], [-3.836, 0.034, 5.738], [-3.842, 4.096, 7.605], [-7.697, 3.994, 7.681], [-0.034, 4.221, 7.668], [-5.71, 2.686, 7.701], [-1.92, 2.743, 7.709], [-9.687, 2.722, 7.754], [-0.143, 0.181, 9.56], [-7.815, 5.229, 9.654], [-4.988, 1.69, 9.72], [-0.21, 2.76, 9.673], [-3.835, 4.989, 9.751], [-9.588, 1.39, 9.768], [-2.426, 1.699, 9.873], [-5.933, 0.08, 11.147], [-1.795, 4.995, 11.123], [-8.114, 3.4, 11.104], [-3.943, 3.154, 11.298], [-10.277, 4.83, 11.649], [-6.114, 2.387, 11.938], [-9.9, 2.083, 12.012], [-0.622, 3.038, 12.051], [-7.962, 0.44, 12.246], [-2.492, 1.471, 12.314], [-4.185, 4.984, 12.769], [-8.201, 3.376, 13.792], [-0.256, 0.902, 13.826], [-2.389, 3.505, 13.994], [-5.45, 3.353, 14.044], [-11.053, 3.694, 14.07], [-6.045, 0.724, 14.167], [-9.037, 0.55, 14.238], [-3.036, 0.766, 14.407], [-1.338, 2.144, 16.13], [-10.086, 4.772, 16.281], [-7.278, 2.076, 16.144], [-4.338, 4.705, 16.185], [-1.353, 4.842, 16.096], [-10.124, 2.105, 16.141], [-7.222, 4.735, 16.072], [-4.358, 2.083, 16.214], [-0.027, 0.744, 18.194], [-8.581, 3.347, 18.246], [-5.778, 0.742, 18.123], [-2.856, 3.488, 18.172], [-0.025, 3.435, 18.208], [-8.668, 0.686, 18.154], [-5.747, 3.466, 18.226], [-2.845, 0.738, 18.197], [-10.143, 4.712, 20.102], [-7.078, 2.016, 20.258], [-4.417, 5.045, 20.175], [-1.392, 2.048, 20.203], [-10.111, 2.005, 20.259], [-7.29, 4.784, 20.151], [-4.221, 2.199, 20.278], [-1.453, 4.743, 20.344]]}, "structure_relaxed_in_r2scan": {"lattice_angstrom": [[0.0, 5.44, 0.0], [-11.539, 0.0, 0.0], [4.683, 1.749, 36.539]], "species": ["Rh", "Rh", "Nb", "Nb", "Nb", "Rh", "Rh", "Nb", "Si", "Si", "Si", "Nb", "Si", "Si", "Rh", "Rh", "Nb", "Si", "Rh", "Si", "Nb", "Rh", "Si", "Si", "Si", "Si", "Si", "Si", "Si", "Si", "Si", "Si", "Si", "Si", "Si", "Si", "Si", "Si", "Si", "Si", "Si", "Si", "Si", "Si", "Si", "Si", "Si", "Si", "Si", "Si", "Si", "Si", "Si", "Si", "Si", "Si", "Si", "Si", "Si", "Si", "Si", "Si", "Si", "Si", "Si", "Si", "Si", "Si", "Si", "Si", "Si", "Si", "Si", "Si", "Si", "Si", "Si", "Si", "Si", "Si", "Si", "Si", "Si", "Si", "Rh", "Si", "Si", "Si", "Rh", "Rh", "Si", "Rh", "Nb", "Si", "Rh", "Si", "Si", "Si", "Si", "Nb", "Nb", "Nb", "Rh", "Rh", "Nb", "Rh", "Rh", "Nb", "Nb", "Nb", "Nb", "Rh", "Rh", "Rh", "Rh", "Nb", "Nb", "Nb", "Nb", "Rh", "Rh", "Rh", "Rh", "Nb", "Nb", "Nb", "Nb", "Rh", "Rh", "Rh", "Rh"], "cartesian_positions_angstrom": [[-10.494, 1.871, -14.504], [-1.611, 4.486, -14.38], [-1.956, 1.898, -14.422], [-7.815, 1.931, -14.442], [-4.379, 3.997, -14.308], [-4.83, 1.313, -14.152], [-7.054, 4.622, -14.103], [-9.735, 4.786, -13.835], [-11.597, 3.233, -12.931], [-3.03, 0.205, -12.793], [-6.23, 2.725, -12.61], [-0.437, 0.535, -12.388], [-7.585, 0.612, -12.239], [-3.973, 2.33, -12.09], [-9.62, 1.816, -11.871], [-2.13, 3.767, -11.556], [-5.211, 4.956, -11.554], [-9.89, 4.964, -11.185], [-7.85, 3.867, -11.244], [-0.215, 2.396, -10.536], [-2.524, 1.11, -10.296], [-5.644, 2.141, -10.16], [-0.425, 4.748, -9.979], [-8.474, 2.012, -9.802], [-3.75, 3.564, -9.839], [-7.124, 5.393, -9.559], [-4.671, 0.271, -9.041], [-2.031, 2.538, -7.93], [-5.79, 2.674, -7.714], [-11.624, 3.968, -7.782], [-9.514, 2.787, -7.773], [-7.603, 4.171, -7.57], [-3.931, 4.042, -7.422], [-1.909, 1.393, -5.82], [-9.621, 1.391, -5.831], [-5.779, 1.373, -5.762], [-0.009, -0.024, -5.853], [-7.69, 0.056, -5.688], [-3.828, 0.083, -5.653], [0.0, 4.08, -3.846], [-7.693, 4.08, -3.846], [-3.846, 4.08, -3.846], [-9.616, 2.72, -3.846], [-5.77, 2.72, -3.846], [-1.923, 2.72, -3.846], [-9.616, 1.36, -1.923], [-5.77, 1.36, -1.923], [-1.923, 1.36, -1.923], [-7.693, 0.0, -1.923], [-3.846, 0.0, -1.923], [0.0, 0.0, -1.923], [-7.693, 4.08, 0.0], [-3.846, 4.08, 0.0], [0.0, 4.08, 0.0], [-5.77, 2.72, 0.0], [-1.923, 2.72, 0.0], [-9.616, 2.72, 0.0], [-5.77, 1.36, 1.923], [-1.923, 1.36, 1.923], [-9.616, 1.36, 1.923], [-3.846, 0.0, 1.923], [0.0, 0.0, 1.923], [-7.693, 0.0, 1.923], [-3.846, 4.08, 3.846], [0.0, 4.08, 3.846], [-7.693, 4.08, 3.846], [-1.923, 2.72, 3.846], [-9.616, 2.72, 3.846], [-5.77, 2.72, 3.846], [-1.892, 1.378, 5.792], [-9.62, 1.374, 5.806], [-5.77, 1.345, 5.773], [0.011, 0.016, 5.725], [-7.696, -0.012, 5.782], [-3.819, 0.037, 5.736], [-3.82, 4.101, 7.607], [-7.675, 4.042, 7.69], [-0.003, 4.201, 7.696], [-5.707, 2.71, 7.682], [-1.896, 2.748, 7.713], [-9.643, 2.74, 7.752], [-0.133, 0.198, 9.565], [-7.815, 5.232, 9.697], [-5.01, 1.735, 9.715], [-0.284, 2.667, 9.704], [-3.854, 5.018, 9.743], [-9.511, 1.459, 9.792], [-2.511, 1.668, 9.858], [-5.924, 0.158, 11.154], [-1.777, 5.011, 11.094], [-8.153, 3.346, 11.099], [-3.955, 3.185, 11.276], [-10.291, 4.821, 11.632], [-6.143, 2.45, 11.996], [-9.965, 2.062, 12.044], [-0.669, 3.084, 12.103], [-7.959, 0.452, 12.281], [-2.534, 1.469, 12.292], [-4.29, 4.92, 12.833], [-8.304, 3.379, 13.806], [-0.253, 0.807, 13.78], [-2.494, 3.454, 14.012], [-5.694, 3.407, 14.168], [-11.134, 3.632, 14.138], [-6.027, 0.729, 14.19], [-9.021, 0.567, 14.271], [-2.964, 0.687, 14.374], [-1.277, 2.087, 16.082], [-10.108, 4.805, 16.296], [-7.271, 2.078, 16.162], [-4.313, 4.69, 16.157], [-1.358, 4.789, 16.122], [-10.071, 2.165, 16.169], [-7.252, 4.76, 16.127], [-4.315, 2.084, 16.154], [-0.044, 0.748, 18.206], [-8.584, 3.313, 18.29], [-5.782, 0.74, 18.119], [-2.837, 3.464, 18.147], [-0.015, 3.417, 18.204], [-8.68, 0.678, 18.146], [-5.759, 3.467, 18.174], [-2.857, 0.732, 18.155], [-10.116, 4.719, 20.084], [-7.06, 2.022, 20.316], [-4.397, 5.034, 20.154], [-1.41, 2.023, 20.155], [-10.078, 2.007, 20.25], [-7.278, 4.784, 20.111], [-4.266, 2.207, 20.162], [-1.414, 4.749, 20.299]]}}, {"contact_face": "(100)", "contact_strains_percent": [-0.1, -4.5], "area_angstrom2": 62.8, "formula": "Nb25Rh33Si76", "electron_barrier_eV": 0.61, "hole_barrier_eV": 0.51, "interface_energy_J_per_m2": -0.4, "rough_electron_barriers_at_the_semiconductors_upper_and_lower_faces_from_the_field_in_its_middle_eV": [0.75, 0.48], "depth_of_the_deepest_atom_whose_bonding_differs_from_the_bulks_angstrom": 4.0, "k_mesh": [4, 4, 1], "largest_force_eV_per_angstrom": 0.058, "relaxation_settled": true, "thickest_mixed_layer_angstrom": 3.4, "contact_atoms": 58, "contact_atoms_over_3.6_angstrom_from_the_semiconductors": 25, "structure_from_the_learned_potential": {"lattice_angstrom": [[3.846, 5.44, 0.0], [-7.693, 5.44, 0.0], [0.704, -0.264, 37.149]], "species": ["Rh", "Rh", "Rh", "Rh", "Rh", "Rh", "Nb", "Nb", "Nb", "Nb", "Nb", "Nb", "Si", "Rh", "Rh", "Rh", "Rh", "Rh", "Si", "Si", "Si", "Rh", "Si", "Si", "Rh", "Si", "Si", "Nb", "Si", "Si", "Si", "Si", "Si", "Si", "Si", "Si", "Si", "Si", "Si", "Si", "Si", "Si", "Si", "Si", "Si", "Si", "Si", "Si", "Si", "Si", "Si", "Si", "Si", "Si", "Si", "Si", "Si", "Si", "Si", "Si", "Si", "Si", "Si", "Si", "Si", "Si", "Si", "Si", "Si", "Si", "Si", "Si", "Si", "Si", "Si", "Si", "Si", "Si", "Si", "Si", "Si", "Si", "Si", "Si", "Si", "Si", "Si", "Si", "Si", "Si", "Rh", "Rh", "Rh", "Si", "Rh", "Si", "Si", "Si", "Rh", "Rh", "Si", "Rh", "Rh", "Si", "Nb", "Nb", "Nb", "Nb", "Nb", "Nb", "Rh", "Rh", "Rh", "Rh", "Rh", "Rh", "Nb", "Nb", "Nb", "Nb", "Nb", "Nb", "Rh", "Rh", "Rh", "Rh", "Rh", "Rh", "Nb", "Nb", "Nb", "Nb", "Nb", "Nb"], "cartesian_positions_angstrom": [[-3.664, 8.721, -15.398], [0.156, 6.053, -15.409], [-6.2, 7.698, -15.317], [-1.124, 1.366, -15.289], [-4.988, 4.333, -15.222], [-2.419, 5.198, -15.223], [-0.505, 3.594, -14.114], [2.223, 4.43, -13.926], [-1.804, 7.549, -13.919], [-6.876, 5.613, -13.756], [-3.046, 2.933, -13.729], [-4.374, 6.604, -13.539], [0.23, 5.831, -13.034], [-2.221, 5.25, -12.402], [-5.034, 4.165, -12.27], [1.253, 2.475, -12.278], [-1.349, 1.258, -12.223], [-4.004, 9.399, -11.656], [-0.77, 3.594, -11.576], [-2.699, 7.476, -11.376], [-6.197, 5.827, -11.032], [-0.313, 7.054, -11.147], [-3.199, 3.673, -10.854], [-5.046, 7.843, -10.204], [-3.874, 5.684, -10.021], [-4.183, 10.646, -9.665], [1.67, 6.724, -9.751], [0.119, 2.422, -9.593], [-1.875, 6.578, -9.218], [-0.042, 5.133, -9.577], [-5.737, 8.06, -7.696], [-3.839, 4.332, -7.972], [-2.042, 2.729, -7.746], [-3.871, 9.49, -7.647], [-1.836, 8.282, -7.641], [-0.002, 4.004, -7.524], [-1.928, 6.852, -5.77], [-5.748, 6.742, -5.755], [-1.93, 1.381, -5.798], [-3.805, 5.42, -5.832], [-0.016, 0.006, -5.766], [-0.014, 5.48, -5.72], [-3.846, 4.08, -3.846], [-3.846, 9.519, -3.846], [0.0, 4.08, -3.846], [-1.923, 8.159, -3.846], [1.923, 2.72, -3.846], [-1.923, 2.72, -3.846], [-1.923, 6.8, -1.923], [-5.77, 6.8, -1.923], [-1.923, 1.36, -1.923], [-3.846, 5.44, -1.923], [0.0, 0.0, -1.923], [0.0, 5.44, -1.923], [-3.846, 4.08, 0.0], [-3.846, 9.519, 0.0], [0.0, 4.08, 0.0], [-1.923, 8.159, 0.0], [1.923, 2.72, 0.0], [-1.923, 2.72, 0.0], [-1.923, 6.8, 1.923], [-5.77, 6.8, 1.923], [-1.923, 1.36, 1.923], [-3.846, 5.44, 1.923], [0.0, 0.0, 1.923], [0.0, 5.44, 1.923], [-3.846, 4.08, 3.846], [-3.846, 9.519, 3.846], [0.0, 4.08, 3.846], [-1.923, 8.159, 3.846], [1.923, 2.72, 3.846], [-1.923, 2.72, 3.846], [-1.944, 6.835, 5.868], [-5.808, 6.747, 5.684], [-1.876, 1.35, 5.755], [-3.859, 5.454, 5.719], [-0.008, -0.066, 5.826], [0.009, 5.482, 5.807], [-3.832, 3.984, 7.521], [1.86, 2.683, 7.534], [-1.834, 2.796, 7.599], [-3.939, 9.453, 7.813], [0.051, 4.197, 7.79], [-1.923, 8.122, 7.933], [-5.624, 6.61, 9.277], [-3.713, 5.262, 9.406], [-1.89, 1.908, 9.734], [2.904, 5.112, 9.791], [0.337, 5.484, 9.879], [-2.055, 6.836, 10.048], [0.34, 1.332, 10.836], [-2.807, 3.716, 10.985], [-5.454, 4.665, 11.076], [-4.905, 7.93, 11.007], [1.441, 4.265, 11.694], [-0.749, 3.148, 11.884], [-3.764, 10.137, 12.048], [-0.593, 8.092, 12.124], [-1.002, 5.674, 11.981], [-2.92, 7.761, 12.224], [-3.641, 5.492, 12.343], [-5.616, 7.215, 13.14], [-0.602, 1.194, 13.389], [1.023, 6.014, 13.426], [-2.595, 3.392, 13.944], [-5.738, 4.583, 13.966], [0.205, 3.581, 14.364], [-4.777, 9.537, 14.405], [-1.01, 7.175, 14.546], [-3.577, 6.333, 14.735], [0.923, 5.726, 15.898], [-5.56, 7.563, 15.986], [-1.665, 4.815, 16.045], [-0.415, 1.26, 16.015], [-2.934, 8.542, 16.054], [-4.214, 3.96, 16.098], [2.787, 4.402, 17.453], [-1.037, 7.084, 17.45], [0.277, 3.527, 17.438], [-6.201, 5.368, 17.3], [-3.573, 6.223, 17.563], [-2.29, 2.548, 17.356], [-0.405, 1.23, 18.925], [-4.239, 3.944, 18.932], [0.89, 5.814, 18.872], [-5.514, 7.525, 18.91], [-2.969, 8.533, 18.888], [-1.668, 4.8, 18.941], [2.748, 4.372, 20.333], [-1.021, 7.143, 20.292], [0.24, 3.478, 20.296], [-6.202, 5.281, 20.317], [-3.569, 6.191, 20.408], [-2.324, 2.636, 20.46]]}, "structure_relaxed_in_r2scan": {"lattice_angstrom": [[3.846, 5.44, 0.0], [-7.693, 5.44, 0.0], [0.726, -0.282, 37.137]], "species": ["Rh", "Rh", "Rh", "Rh", "Rh", "Rh", "Nb", "Nb", "Nb", "Nb", "Nb", "Nb", "Si", "Rh", "Rh", "Rh", "Rh", "Rh", "Si", "Si", "Si", "Rh", "Si", "Si", "Rh", "Si", "Si", "Nb", "Si", "Si", "Si", "Si", "Si", "Si", "Si", "Si", "Si", "Si", "Si", "Si", "Si", "Si", "Si", "Si", "Si", "Si", "Si", "Si", "Si", "Si", "Si", "Si", "Si", "Si", "Si", "Si", "Si", "Si", "Si", "Si", "Si", "Si", "Si", "Si", "Si", "Si", "Si", "Si", "Si", "Si", "Si", "Si", "Si", "Si", "Si", "Si", "Si", "Si", "Si", "Si", "Si", "Si", "Si", "Si", "Si", "Si", "Si", "Si", "Si", "Si", "Rh", "Rh", "Rh", "Si", "Rh", "Si", "Si", "Si", "Rh", "Rh", "Si", "Rh", "Rh", "Si", "Nb", "Nb", "Nb", "Nb", "Nb", "Nb", "Rh", "Rh", "Rh", "Rh", "Rh", "Rh", "Nb", "Nb", "Nb", "Nb", "Nb", "Nb", "Rh", "Rh", "Rh", "Rh", "Rh", "Rh", "Nb", "Nb", "Nb", "Nb", "Nb", "Nb"], "cartesian_positions_angstrom": [[-3.677, 8.704, -15.387], [0.132, 6.078, -15.401], [-6.222, 7.748, -15.325], [-1.152, 1.414, -15.293], [-5.019, 4.341, -15.18], [-2.438, 5.213, -15.238], [-0.517, 3.618, -14.089], [2.235, 4.462, -13.902], [-1.802, 7.556, -13.91], [-6.93, 5.658, -13.762], [-3.059, 2.941, -13.694], [-4.412, 6.567, -13.563], [0.206, 5.856, -13.03], [-2.272, 5.263, -12.427], [-5.021, 4.188, -12.262], [1.215, 2.477, -12.298], [-1.404, 1.315, -12.192], [-4.0, 9.404, -11.672], [-0.803, 3.664, -11.53], [-2.739, 7.467, -11.348], [-6.227, 5.819, -11.039], [-0.371, 7.036, -11.134], [-3.214, 3.664, -10.83], [-5.04, 7.821, -10.246], [-3.892, 5.671, -9.97], [-4.215, 10.675, -9.674], [1.633, 6.775, -9.774], [0.153, 2.41, -9.639], [-1.893, 6.573, -9.178], [-0.071, 5.142, -9.539], [-5.695, 8.058, -7.7], [-3.806, 4.324, -7.94], [-2.025, 2.705, -7.744], [-3.864, 9.518, -7.658], [-1.826, 8.301, -7.644], [0.028, 3.959, -7.513], [-1.932, 6.853, -5.772], [-5.74, 6.746, -5.763], [-1.925, 1.374, -5.794], [-3.805, 5.416, -5.818], [-0.008, 0.012, -5.758], [-0.013, 5.482, -5.722], [-3.846, 4.08, -3.846], [-3.846, 9.519, -3.846], [0.0, 4.08, -3.846], [-1.923, 8.159, -3.846], [1.923, 2.72, -3.846], [-1.923, 2.72, -3.846], [-1.923, 6.8, -1.923], [-5.77, 6.8, -1.923], [-1.923, 1.36, -1.923], [-3.846, 5.44, -1.923], [0.0, 0.0, -1.923], [0.0, 5.44, -1.923], [-3.846, 4.08, 0.0], [-3.846, 9.519, 0.0], [0.0, 4.08, 0.0], [-1.923, 8.159, 0.0], [1.923, 2.72, 0.0], [-1.923, 2.72, 0.0], [-1.923, 6.8, 1.923], [-5.77, 6.8, 1.923], [-1.923, 1.36, 1.923], [-3.846, 5.44, 1.923], [0.0, 0.0, 1.923], [0.0, 5.44, 1.923], [-3.846, 4.08, 3.846], [-3.846, 9.519, 3.846], [0.0, 4.08, 3.846], [-1.923, 8.159, 3.846], [1.923, 2.72, 3.846], [-1.923, 2.72, 3.846], [-1.935, 6.828, 5.86], [-5.805, 6.743, 5.678], [-1.865, 1.361, 5.758], [-3.853, 5.448, 5.719], [-0.005, -0.067, 5.814], [0.02, 5.492, 5.799], [-3.828, 3.969, 7.509], [1.854, 2.71, 7.499], [-1.814, 2.804, 7.602], [-3.922, 9.44, 7.795], [0.055, 4.236, 7.793], [-1.917, 8.096, 7.927], [-5.633, 6.664, 9.267], [-3.77, 5.264, 9.386], [-1.876, 1.932, 9.752], [2.913, 5.122, 9.776], [0.396, 5.502, 9.903], [-2.134, 6.845, 10.078], [0.331, 1.337, 10.837], [-2.762, 3.801, 11.027], [-5.437, 4.693, 11.076], [-4.89, 7.958, 11.004], [1.456, 4.276, 11.757], [-0.733, 3.147, 11.906], [-3.746, 10.149, 12.055], [-0.573, 8.127, 12.076], [-0.951, 5.725, 11.937], [-2.899, 7.78, 12.223], [-3.678, 5.544, 12.351], [-5.576, 7.271, 13.161], [-0.544, 1.193, 13.421], [1.078, 6.032, 13.484], [-2.611, 3.38, 13.972], [-5.73, 4.625, 13.991], [0.218, 3.568, 14.413], [-4.755, 9.572, 14.444], [-1.001, 7.178, 14.505], [-3.582, 6.329, 14.779], [0.88, 5.732, 15.951], [-5.59, 7.556, 15.995], [-1.685, 4.795, 16.038], [-0.454, 1.241, 16.031], [-2.962, 8.516, 16.069], [-4.247, 3.94, 16.13], [2.743, 4.371, 17.464], [-1.088, 7.068, 17.422], [0.255, 3.507, 17.463], [-6.244, 5.37, 17.255], [-3.611, 6.181, 17.561], [-2.308, 2.538, 17.348], [-0.428, 1.209, 18.926], [-4.264, 3.928, 18.947], [0.868, 5.791, 18.894], [-5.537, 7.53, 18.912], [-2.987, 8.516, 18.89], [-1.683, 4.792, 18.942], [2.774, 4.385, 20.374], [-1.026, 7.13, 20.265], [0.234, 3.467, 20.332], [-6.186, 5.284, 20.324], [-3.578, 6.164, 20.403], [-2.341, 2.646, 20.47]]}}, {"contact_face": "(100)", "contact_strains_percent": [-0.1, -4.5], "area_angstrom2": 41.8, "formula": "Nb16Rh23Si52", "electron_barrier_eV": 0.63, "hole_barrier_eV": 0.49, "interface_energy_J_per_m2": -0.36, "rough_electron_barriers_at_the_semiconductors_upper_and_lower_faces_from_the_field_in_its_middle_eV": [0.57, 0.69], "depth_of_the_deepest_atom_whose_bonding_differs_from_the_bulks_angstrom": 3.8, "k_mesh": [4, 4, 1], "largest_force_eV_per_angstrom": 0.181, "relaxation_settled": true, "thickest_mixed_layer_angstrom": 2.6, "contact_atoms": 39, "contact_atoms_over_3.6_angstrom_from_the_semiconductors": 18, "structure_from_the_learned_potential": {"lattice_angstrom": [[3.846, 5.44, 0.0], [-3.846, 5.44, 0.0], [0.41, -2.589, 37.434]], "species": ["Rh", "Rh", "Rh", "Rh", "Nb", "Nb", "Nb", "Nb", "Rh", "Rh", "Rh", "Rh", "Si", "Si", "Si", "Si", "Rh", "Si", "Rh", "Si", "Si", "Si", "Si", "Si", "Si", "Si", "Si", "Si", "Si", "Si", "Si", "Si", "Si", "Si", "Si", "Si", "Si", "Si", "Si", "Si", "Si", "Si", "Si", "Si", "Si", "Si", "Si", "Si", "Si", "Si", "Si", "Si", "Si", "Si", "Si", "Si", "Si", "Si", "Si", "Si", "Si", "Rh", "Si", "Rh", "Si", "Si", "Rh", "Si", "Rh", "Rh", "Si", "Nb", "Nb", "Nb", "Nb", "Rh", "Rh", "Rh", "Rh", "Nb", "Nb", "Nb", "Nb", "Rh", "Rh", "Rh", "Rh", "Nb", "Nb", "Nb", "Nb"], "cartesian_positions_angstrom": [[-0.003, 0.21, -17.086], [-0.055, 8.34, -17.004], [-0.072, 2.916, -17.005], [-0.13, 5.651, -16.98], [1.917, 6.902, -15.783], [-2.069, 4.403, -15.669], [1.869, 4.155, -15.668], [-2.025, 7.042, -15.166], [0.227, 8.332, -14.14], [0.072, 5.559, -14.048], [-0.372, 2.87, -14.077], [3.496, 5.501, -13.57], [1.869, 3.695, -13.073], [1.694, 6.835, -13.023], [-2.0, 4.972, -12.984], [0.427, 1.778, -12.05], [-1.063, 7.229, -11.895], [0.078, 4.575, -11.725], [-1.699, 2.97, -11.493], [-0.037, 9.46, -11.463], [-1.943, 6.764, -9.69], [1.967, 6.935, -9.631], [0.061, 5.548, -9.586], [3.782, 5.431, -9.549], [-1.929, 8.15, -7.755], [0.022, 4.094, -7.706], [-1.9, 2.75, -7.665], [-0.001, 9.498, -7.665], [-1.926, 6.803, -5.798], [1.932, 6.808, -5.761], [-3.85, 5.438, -5.762], [0.009, 5.449, -5.777], [0.0, 9.519, -3.846], [0.0, 4.08, -3.846], [1.923, 2.72, -3.846], [-1.923, 2.72, -3.846], [-1.923, 6.8, -1.923], [1.923, 6.8, -1.923], [-3.846, 5.44, -1.923], [0.0, 5.44, -1.923], [0.0, 9.519, 0.0], [0.0, 4.08, 0.0], [-1.923, 8.159, 0.0], [-1.923, 2.72, 0.0], [-1.923, 6.8, 1.923], [1.923, 6.8, 1.923], [-3.846, 5.44, 1.923], [0.0, 5.44, 1.923], [0.0, 9.519, 3.846], [0.0, 4.08, 3.846], [-1.923, 8.159, 3.846], [-1.923, 2.72, 3.846], [-1.92, 6.709, 5.645], [1.939, 6.813, 5.789], [-3.869, 5.4, 5.826], [0.027, 5.452, 5.789], [1.644, 2.63, 7.444], [-1.886, 2.762, 7.704], [0.155, 9.732, 7.964], [-0.016, 4.181, 7.776], [-3.049, 6.65, 9.194], [2.56, 3.133, 9.458], [0.596, 7.022, 9.436], [-1.129, 2.227, 10.086], [-2.197, 4.478, 10.059], [2.419, 5.319, 10.467], [0.187, 4.714, 10.147], [-1.062, 6.602, 11.056], [0.365, 8.574, 11.6], [-3.358, 5.978, 11.667], [0.419, 2.906, 11.936], [2.068, 7.097, 12.939], [-1.385, 4.526, 12.856], [2.205, 4.458, 12.985], [-1.474, 7.265, 13.45], [-3.528, 5.82, 14.479], [0.171, 3.094, 14.546], [0.393, 5.813, 14.639], [0.52, 8.592, 14.513], [-1.594, 4.552, 15.964], [-1.579, 7.249, 16.174], [2.281, 4.392, 15.971], [-1.553, 1.655, 16.026], [0.221, 3.101, 17.479], [0.316, 5.785, 17.507], [0.477, 8.537, 17.457], [-3.471, 5.784, 17.477], [-1.567, 4.474, 19.067], [-1.589, 7.198, 18.92], [2.262, 4.385, 18.806], [-1.565, 1.637, 18.908]]}, "structure_relaxed_in_r2scan": {"lattice_angstrom": [[3.846, 5.44, 0.0], [-3.846, 5.44, 0.0], [0.354, -2.506, 37.406]], "species": ["Rh", "Rh", "Rh", "Rh", "Nb", "Nb", "Nb", "Nb", "Rh", "Rh", "Rh", "Rh", "Si", "Si", "Si", "Si", "Rh", "Si", "Rh", "Si", "Si", "Si", "Si", "Si", "Si", "Si", "Si", "Si", "Si", "Si", "Si", "Si", "Si", "Si", "Si", "Si", "Si", "Si", "Si", "Si", "Si", "Si", "Si", "Si", "Si", "Si", "Si", "Si", "Si", "Si", "Si", "Si", "Si", "Si", "Si", "Si", "Si", "Si", "Si", "Si", "Si", "Rh", "Si", "Rh", "Si", "Si", "Rh", "Si", "Rh", "Rh", "Si", "Nb", "Nb", "Nb", "Nb", "Rh", "Rh", "Rh", "Rh", "Nb", "Nb", "Nb", "Nb", "Rh", "Rh", "Rh", "Rh", "Nb", "Nb", "Nb", "Nb"], "cartesian_positions_angstrom": [[-0.009, 0.195, -17.051], [-0.027, 8.328, -16.933], [-0.019, 2.909, -16.934], [-0.029, 5.633, -16.905], [1.981, 6.945, -15.738], [-2.019, 4.413, -15.655], [1.922, 4.168, -15.614], [-1.97, 7.024, -15.112], [0.245, 8.369, -14.084], [0.125, 5.586, -13.993], [-0.272, 2.884, -13.987], [3.557, 5.537, -13.531], [1.922, 3.719, -13.002], [1.746, 6.895, -12.992], [-1.956, 4.847, -13.029], [0.492, 1.758, -11.943], [-0.992, 7.261, -11.833], [0.095, 4.614, -11.712], [-1.622, 2.968, -11.42], [0.028, 9.471, -11.435], [-1.998, 6.794, -9.691], [1.954, 6.894, -9.6], [0.01, 5.565, -9.565], [3.772, 5.411, -9.517], [-1.966, 8.158, -7.743], [-0.015, 4.1, -7.691], [-1.918, 2.735, -7.647], [-0.02, 9.474, -7.643], [-1.948, 6.802, -5.797], [1.92, 6.798, -5.75], [-3.864, 5.428, -5.757], [-0.01, 5.452, -5.773], [0.0, 9.519, -3.846], [0.0, 4.08, -3.846], [1.923, 2.72, -3.846], [-1.923, 2.72, -3.846], [-1.923, 6.8, -1.923], [1.923, 6.8, -1.923], [-3.846, 5.44, -1.923], [0.0, 5.44, -1.923], [0.0, 9.519, 0.0], [0.0, 4.08, 0.0], [-1.923, 8.159, 0.0], [-1.923, 2.72, 0.0], [-1.923, 6.8, 1.923], [1.923, 6.8, 1.923], [-3.846, 5.44, 1.923], [0.0, 5.44, 1.923], [0.0, 9.519, 3.846], [0.0, 4.08, 3.846], [-1.923, 8.159, 3.846], [-1.923, 2.72, 3.846], [-1.911, 6.677, 5.62], [1.945, 6.859, 5.8], [-3.885, 5.4, 5.796], [0.064, 5.448, 5.803], [1.518, 2.516, 7.45], [-1.846, 2.855, 7.7], [0.158, 9.752, 7.94], [0.04, 4.221, 7.841], [-3.137, 6.472, 9.134], [2.596, 3.055, 9.376], [0.612, 7.022, 9.444], [-1.114, 2.26, 10.027], [-2.122, 4.482, 10.184], [2.538, 5.243, 10.384], [0.271, 4.753, 10.273], [-0.987, 6.645, 11.154], [0.308, 8.665, 11.626], [-3.38, 6.065, 11.654], [0.326, 2.923, 12.015], [1.916, 7.049, 12.813], [-1.393, 4.616, 12.857], [2.195, 4.488, 13.011], [-1.53, 7.352, 13.527], [-3.536, 5.865, 14.461], [0.047, 3.126, 14.578], [0.34, 5.845, 14.676], [0.632, 8.604, 14.496], [-1.643, 4.651, 15.98], [-1.568, 7.316, 16.255], [2.269, 4.38, 15.904], [-1.559, 1.586, 16.055], [0.106, 3.117, 17.49], [0.319, 5.818, 17.54], [0.563, 8.559, 17.48], [-3.496, 5.811, 17.504], [-1.559, 4.505, 19.154], [-1.625, 7.224, 18.957], [2.244, 4.393, 18.742], [-1.576, 1.636, 19.026]]}}, {"contact_face": "(100)", "contact_strains_percent": [1.9, -6.4], "area_angstrom2": 83.7, "formula": "Nb32Rh43Si111", "electron_barrier_eV": 0.58, "hole_barrier_eV": 0.54, "interface_energy_J_per_m2": -0.5, "depth_of_the_deepest_atom_whose_bonding_differs_from_the_bulks_angstrom": 3.9, "k_mesh": [4, 4, 1], "largest_force_eV_per_angstrom": 0.088, "relaxation_settled": true, "thickest_mixed_layer_angstrom": 3.5, "contact_atoms": 75, "contact_atoms_over_3.6_angstrom_from_the_semiconductors": 36, "structure_from_the_learned_potential": {"lattice_angstrom": [[-7.693, 0.0, 0.0], [-3.846, -10.879, 0.0], [1.294, -0.102, 39.419]], "species": ["Rh", "Rh", "Rh", "Rh", "Rh", "Rh", "Rh", "Rh", "Nb", "Nb", "Nb", "Nb", "Nb", "Nb", "Nb", "Nb", "Si", "Rh", "Rh", "Rh", "Rh", "Rh", "Si", "Rh", "Si", "Si", "Si", "Rh", "Si", "Rh", "Rh", "Si", "Si", "Si", "Si", "Rh", "Si", "Si", "Si", "Si", "Si", "Si", "Si", "Si", "Si", "Si", "Si", "Si", "Si", "Si", "Si", "Si", "Si", "Si", "Si", "Si", "Si", "Si", "Si", "Si", "Si", "Si", "Si", "Si", "Si", "Si", "Si", "Si", "Si", "Si", "Si", "Si", "Si", "Si", "Si", "Si", "Si", "Si", "Si", "Si", "Si", "Si", "Si", "Si", "Si", "Si", "Si", "Si", "Si", "Si", "Si", "Si", "Si", "Si", "Si", "Si", "Si", "Si", "Si", "Si", "Si", "Si", "Si", "Si", "Si", "Si", "Si", "Si", "Si", "Si", "Si", "Si", "Si", "Si", "Si", "Si", "Si", "Si", "Si", "Si", "Si", "Si", "Si", "Si", "Si", "Si", "Si", "Si", "Si", "Si", "Si", "Rh", "Rh", "Si", "Rh", "Si", "Si", "Si", "Rh", "Si", "Rh", "Rh", "Rh", "Rh", "Rh", "Si", "Nb", "Nb", "Nb", "Nb", "Nb", "Nb", "Nb", "Nb", "Rh", "Rh", "Rh", "Rh", "Rh", "Rh", "Rh", "Rh", "Nb", "Nb", "Nb", "Nb", "Nb", "Nb", "Nb", "Nb", "Rh", "Rh", "Rh", "Rh", "Rh", "Rh", "Rh", "Rh", "Nb", "Nb", "Nb", "Nb", "Nb", "Nb", "Nb", "Nb"], "cartesian_positions_angstrom": [[-6.809, -9.841, -15.647], [-7.892, -7.18, -15.568], [-3.105, -8.277, -15.488], [-4.272, -5.737, -15.42], [-8.341, -4.238, -15.376], [-5.423, -3.096, -15.277], [-1.686, -1.562, -15.326], [-6.417, -0.289, -15.263], [-2.871, -3.904, -14.102], [-4.123, -1.037, -14.116], [-8.535, -9.187, -13.773], [-4.986, -10.348, -13.85], [-6.343, -5.123, -13.778], [-5.876, -7.775, -13.759], [-7.343, -2.226, -13.451], [-8.854, -6.291, -13.256], [-3.308, -8.343, -13.184], [-3.841, -5.99, -12.716], [-10.293, -10.654, -12.527], [-5.008, -3.317, -12.37], [-2.384, -2.059, -12.227], [-6.606, -10.114, -11.661], [-7.662, -8.013, -11.612], [-8.134, -4.176, -11.553], [-4.587, -0.984, -11.554], [-0.76, -0.564, -11.478], [-2.828, -4.341, -11.326], [-6.191, -6.154, -11.258], [-4.878, -8.185, -11.273], [-10.023, -7.824, -11.116], [-6.742, -1.89, -10.665], [-5.913, -4.07, -10.126], [-8.383, -6.155, -10.149], [-3.897, -6.147, -10.109], [-1.354, -2.755, -9.996], [-3.915, -2.57, -9.838], [-7.678, -10.746, -9.49], [-5.553, -9.638, -9.478], [-9.583, -9.367, -9.419], [-7.439, -0.025, -9.273], [-5.698, -2.86, -7.884], [-7.824, -6.754, -7.824], [-3.898, -6.779, -7.756], [-1.842, -2.652, -7.683], [-5.847, -8.097, -7.712], [-3.796, -1.36, -7.649], [-9.681, -8.112, -7.504], [-7.55, -1.428, -7.484], [-9.621, -9.529, -5.69], [-5.784, -9.492, -5.792], [-5.739, -4.079, -5.828], [-1.914, -4.106, -5.808], [-7.671, -5.439, -5.843], [-3.854, -5.446, -5.81], [-3.857, 0.017, -5.738], [0.006, 0.034, -5.686], [-7.693, -6.8, -3.846], [-3.846, -6.8, -3.846], [-3.846, -1.36, -3.846], [-7.693, -1.36, -3.846], [-5.77, -2.72, -3.846], [-1.923, -2.72, -3.846], [-5.77, -8.159, -3.846], [-9.616, -8.159, -3.846], [-5.77, -4.08, -1.923], [-1.923, -4.08, -1.923], [-5.77, -9.519, -1.923], [-9.616, -9.519, -1.923], [-3.846, 0.0, -1.923], [0.0, 0.0, -1.923], [-3.846, -5.44, -1.923], [-7.693, -5.44, -1.923], [-3.846, -1.36, 0.0], [-7.693, -1.36, 0.0], [-3.846, -6.8, 0.0], [-7.693, -6.8, 0.0], [-5.77, -8.159, 0.0], [-9.616, -8.159, 0.0], [-1.923, -2.72, 0.0], [-5.77, -2.72, 0.0], [-5.77, -9.519, 1.923], [-9.616, -9.519, 1.923], [-1.923, -4.08, 1.923], [-5.77, -4.08, 1.923], [-3.846, -5.44, 1.923], [-7.693, -5.44, 1.923], [0.0, 0.0, 1.923], [-3.846, 0.0, 1.923], [-3.846, -6.8, 3.846], [-7.693, -6.8, 3.846], [-7.693, -1.36, 3.846], [-3.846, -1.36, 3.846], [-1.923, -2.72, 3.846], [-5.77, -2.72, 3.846], [-9.616, -8.159, 3.846], [-5.77, -8.159, 3.846], [-1.932, -4.087, 5.761], [-5.768, -4.084, 5.784], [-9.624, -9.509, 5.779], [-5.768, -9.529, 5.755], [0.002, -0.009, 5.774], [-3.86, 0.005, 5.772], [-7.695, -5.434, 5.75], [-3.851, -5.451, 5.791], [-1.959, -2.712, 7.667], [-7.682, -6.792, 7.66], [-5.766, -8.167, 7.669], [-3.874, -1.367, 7.691], [-7.701, -1.389, 7.692], [-9.611, -8.151, 7.714], [-5.774, -2.746, 7.736], [-3.848, -6.798, 7.742], [-7.736, -5.354, 9.519], [-5.79, -9.585, 9.541], [-1.956, -4.053, 9.593], [-7.674, -0.023, 9.598], [-3.855, -0.03, 9.624], [-9.625, -9.556, 9.608], [-5.766, -4.062, 9.725], [-3.848, -5.455, 9.714], [-5.999, -8.092, 11.297], [-7.936, -6.781, 11.296], [-1.799, -2.723, 11.503], [-3.676, -1.295, 11.617], [-7.619, -1.32, 11.558], [-4.058, -6.863, 11.61], [-5.586, -2.714, 11.692], [-9.601, -8.412, 11.652], [-6.812, -8.76, 13.349], [-3.906, -10.648, 13.368], [-8.05, -5.955, 13.459], [-3.497, -8.318, 13.493], [-8.838, -9.872, 13.539], [-1.777, -3.509, 13.719], [-6.197, -1.482, 13.714], [-2.96, -0.569, 13.814], [-4.668, -6.123, 13.796], [-5.561, -3.833, 13.857], [-2.475, -5.566, 14.678], [-9.263, -7.881, 14.724], [-5.481, -9.766, 14.986], [-0.989, -1.672, 15.022], [-6.571, -7.072, 15.012], [-3.663, -2.718, 15.079], [-7.611, -4.395, 15.09], [-4.754, -0.537, 15.444], [-10.771, -10.263, 15.999], [-4.05, -7.555, 16.187], [-5.014, -5.019, 16.205], [-6.286, -2.434, 16.243], [-7.703, -9.133, 16.441], [-1.862, -3.663, 16.795], [-8.575, -6.431, 16.751], [-2.638, -0.793, 16.89], [-5.144, -9.596, 17.829], [-6.239, -7.044, 17.852], [-8.04, -1.456, 17.978], [-7.171, -4.296, 17.973], [-5.2, -0.389, 17.97], [-4.156, -3.077, 18.016], [-9.939, -8.493, 17.996], [-3.131, -5.746, 18.105], [-6.147, -2.353, 19.465], [-2.791, -1.046, 19.623], [-10.984, -10.284, 19.577], [-8.535, -6.265, 19.471], [-5.206, -5.25, 19.533], [-1.776, -3.593, 19.634], [-7.577, -9.243, 19.23], [-4.265, -7.736, 19.658], [-0.364, -1.53, 21.071], [-5.112, -0.403, 20.999], [-5.473, -9.864, 20.943], [-2.98, -5.729, 21.043], [-7.136, -4.279, 21.06], [-4.195, -3.184, 21.052], [-9.528, -8.33, 20.974], [-6.61, -7.255, 20.971], [-6.065, -2.332, 22.645], [-2.804, -1.178, 22.418], [-10.908, -10.28, 22.572], [-8.542, -6.203, 22.572], [-5.131, -5.372, 22.55], [-1.778, -3.618, 22.463], [-7.636, -9.378, 22.414], [-4.206, -7.843, 22.527]]}, "structure_relaxed_in_r2scan": {"lattice_angstrom": [[-7.693, 0.0, 0.0], [-3.846, -10.879, 0.0], [1.407, 0.271, 39.496]], "species": ["Rh", "Rh", "Rh", "Rh", "Rh", "Rh", "Rh", "Rh", "Nb", "Nb", "Nb", "Nb", "Nb", "Nb", "Nb", "Nb", "Si", "Rh", "Rh", "Rh", "Rh", "Rh", "Si", "Rh", "Si", "Si", "Si", "Rh", "Si", "Rh", "Rh", "Si", "Si", "Si", "Si", "Rh", "Si", "Si", "Si", "Si", "Si", "Si", "Si", "Si", "Si", "Si", "Si", "Si", "Si", "Si", "Si", "Si", "Si", "Si", "Si", "Si", "Si", "Si", "Si", "Si", "Si", "Si", "Si", "Si", "Si", "Si", "Si", "Si", "Si", "Si", "Si", "Si", "Si", "Si", "Si", "Si", "Si", "Si", "Si", "Si", "Si", "Si", "Si", "Si", "Si", "Si", "Si", "Si", "Si", "Si", "Si", "Si", "Si", "Si", "Si", "Si", "Si", "Si", "Si", "Si", "Si", "Si", "Si", "Si", "Si", "Si", "Si", "Si", "Si", "Si", "Si", "Si", "Si", "Si", "Si", "Si", "Si", "Si", "Si", "Si", "Si", "Si", "Si", "Si", "Si", "Si", "Si", "Si", "Si", "Si", "Si", "Rh", "Rh", "Si", "Rh", "Si", "Si", "Si", "Rh", "Si", "Rh", "Rh", "Rh", "Rh", "Rh", "Si", "Nb", "Nb", "Nb", "Nb", "Nb", "Nb", "Nb", "Nb", "Rh", "Rh", "Rh", "Rh", "Rh", "Rh", "Rh", "Rh", "Nb", "Nb", "Nb", "Nb", "Nb", "Nb", "Nb", "Nb", "Rh", "Rh", "Rh", "Rh", "Rh", "Rh", "Rh", "Rh", "Nb", "Nb", "Nb", "Nb", "Nb", "Nb", "Nb", "Nb"], "cartesian_positions_angstrom": [[-7.026, -10.004, -15.716], [-7.962, -7.298, -15.678], [-3.213, -8.486, -15.586], [-4.177, -5.806, -15.456], [-8.75, -4.596, -15.572], [-5.046, -3.053, -15.3], [-2.11, -1.832, -15.545], [-6.11, -0.3, -15.46], [-2.786, -3.879, -13.901], [-4.06, -0.976, -13.94], [-8.508, -9.175, -13.713], [-4.961, -10.49, -14.041], [-6.506, -4.919, -13.85], [-5.896, -7.77, -13.794], [-7.541, -2.264, -13.696], [-8.911, -6.335, -13.347], [-3.344, -8.364, -13.252], [-3.886, -5.981, -12.751], [-10.281, -10.696, -12.688], [-5.051, -3.357, -12.347], [-2.458, -2.035, -12.016], [-6.582, -10.047, -11.703], [-7.623, -7.931, -11.605], [-8.385, -4.232, -11.676], [-4.685, -0.954, -11.469], [-0.774, -0.506, -11.643], [-3.069, -4.321, -11.164], [-6.223, -5.998, -11.294], [-4.928, -8.094, -11.332], [-10.037, -7.802, -11.152], [-6.873, -1.898, -10.813], [-5.945, -3.994, -10.086], [-8.409, -6.11, -10.154], [-3.927, -6.207, -10.061], [-1.321, -2.879, -9.929], [-4.064, -2.455, -9.726], [-7.669, -10.708, -9.478], [-5.536, -9.644, -9.508], [-9.611, -9.366, -9.455], [-7.438, -0.066, -9.34], [-5.716, -2.868, -7.845], [-7.834, -6.73, -7.835], [-3.917, -6.782, -7.728], [-1.799, -2.648, -7.625], [-5.858, -8.101, -7.739], [-3.755, -1.366, -7.614], [-9.691, -8.111, -7.532], [-7.527, -1.397, -7.482], [-9.63, -9.516, -5.705], [-5.804, -9.484, -5.807], [-5.736, -4.091, -5.815], [-1.897, -4.115, -5.786], [-7.665, -5.453, -5.828], [-3.843, -5.442, -5.796], [-3.871, 0.02, -5.737], [-0.008, 0.053, -5.684], [-7.693, -6.8, -3.846], [-3.846, -6.8, -3.846], [-3.846, -1.36, -3.846], [-7.693, -1.36, -3.846], [-5.77, -2.72, -3.846], [-1.923, -2.72, -3.846], [-5.77, -8.159, -3.846], [-9.616, -8.159, -3.846], [-5.77, -4.08, -1.923], [-1.923, -4.08, -1.923], [-5.77, -9.519, -1.923], [-9.616, -9.519, -1.923], [-3.846, 0.0, -1.923], [0.0, 0.0, -1.923], [-3.846, -5.44, -1.923], [-7.693, -5.44, -1.923], [-3.846, -1.36, 0.0], [-7.693, -1.36, 0.0], [-3.846, -6.8, 0.0], [-7.693, -6.8, 0.0], [-5.77, -8.159, 0.0], [-9.616, -8.159, 0.0], [-1.923, -2.72, 0.0], [-5.77, -2.72, 0.0], [-5.77, -9.519, 1.923], [-9.616, -9.519, 1.923], [-1.923, -4.08, 1.923], [-5.77, -4.08, 1.923], [-3.846, -5.44, 1.923], [-7.693, -5.44, 1.923], [0.0, 0.0, 1.923], [-3.846, 0.0, 1.923], [-3.846, -6.8, 3.846], [-7.693, -6.8, 3.846], [-7.693, -1.36, 3.846], [-3.846, -1.36, 3.846], [-1.923, -2.72, 3.846], [-5.77, -2.72, 3.846], [-9.616, -8.159, 3.846], [-5.77, -8.159, 3.846], [-1.926, -4.079, 5.766], [-5.766, -4.08, 5.786], [-9.622, -9.502, 5.788], [-5.76, -9.524, 5.757], [0.008, -0.009, 5.777], [-3.855, 0.012, 5.773], [-7.691, -5.433, 5.753], [-3.842, -5.446, 5.795], [-1.958, -2.696, 7.665], [-7.674, -6.804, 7.656], [-5.748, -8.156, 7.661], [-3.874, -1.355, 7.69], [-7.698, -1.377, 7.701], [-9.597, -8.165, 7.744], [-5.768, -2.744, 7.742], [-3.826, -6.793, 7.748], [-7.725, -5.365, 9.508], [-5.798, -9.557, 9.53], [-1.939, -4.068, 9.558], [-7.681, -0.003, 9.612], [-3.835, -0.038, 9.633], [-9.611, -9.555, 9.66], [-5.759, -4.07, 9.728], [-3.835, -5.468, 9.733], [-6.039, -8.025, 11.253], [-8.014, -6.73, 11.334], [-1.736, -2.79, 11.495], [-3.612, -1.395, 11.552], [-7.63, -1.272, 11.584], [-4.06, -6.892, 11.628], [-5.596, -2.668, 11.647], [-9.573, -8.442, 11.73], [-6.774, -8.68, 13.32], [-3.917, -10.577, 13.385], [-8.176, -5.913, 13.52], [-3.43, -8.254, 13.583], [-8.771, -9.763, 13.705], [-1.827, -3.554, 13.723], [-6.175, -1.429, 13.658], [-2.996, -0.62, 13.744], [-4.722, -6.081, 13.784], [-5.615, -3.792, 13.822], [-2.525, -5.528, 14.922], [-9.288, -7.869, 15.012], [-5.568, -9.764, 14.963], [-1.029, -1.647, 14.922], [-6.659, -7.033, 15.007], [-3.671, -2.718, 15.059], [-7.638, -4.356, 15.101], [-4.742, -0.501, 15.467], [-10.825, -10.293, 15.95], [-4.175, -7.567, 16.162], [-5.081, -4.942, 16.163], [-6.277, -2.39, 16.241], [-7.606, -9.093, 16.661], [-1.82, -3.512, 16.832], [-8.49, -6.283, 16.939], [-2.612, -0.823, 16.861], [-5.144, -9.596, 17.851], [-6.182, -6.962, 17.934], [-7.99, -1.39, 17.98], [-7.109, -4.198, 18.046], [-5.119, -0.283, 17.98], [-4.16, -2.977, 17.998], [-9.962, -8.449, 17.864], [-3.135, -5.694, 17.956], [-6.114, -2.219, 19.544], [-2.733, -0.886, 19.554], [-10.929, -10.268, 19.541], [-8.485, -6.286, 19.594], [-5.094, -5.038, 19.504], [-1.754, -3.564, 19.569], [-7.551, -9.052, 19.38], [-4.176, -7.679, 19.526], [-0.361, -1.462, 21.067], [-5.092, -0.277, 21.038], [-5.297, -9.675, 20.974], [-3.109, -5.677, 21.04], [-7.044, -4.168, 21.061], [-4.16, -3.018, 21.083], [-9.804, -8.345, 21.016], [-6.189, -6.928, 21.009], [-6.001, -2.203, 22.932], [-2.77, -0.946, 22.263], [-10.867, -10.324, 22.74], [-8.527, -6.172, 22.314], [-5.01, -5.003, 22.826], [-1.768, -3.532, 22.304], [-7.565, -9.012, 22.187], [-4.145, -7.701, 22.776]]}}], "notes_on_the_results": {"notes": ["in all of its cells the two crystals have mixed, so the interface isn't abrupt: the barrier there is that of the mixed layer found, and not of the contact's own crystal and face, and the interface energy includes the heat of that reaction, as far as this thin cell and short search let it go", "the search could add or remove atoms at the chemical potentials given, as if from a reservoir, and the interface energy includes what that gained; had the two crystals been their only source, with pure elements left over, the same cells would give 0.04 J/m², or less if those elements reacted in turn"]}, "run_times": ["structure search with the learned potential PET-MAD, 5 runs (91 to 186 atoms): 373 to 769 s each on 16 vCPUs (AMD EPYC, Intel Xeon).", "r²SCAN relaxation in our DFT code, 4 runs (91 to 186 atoms): 134 to 600 s each on 16 vCPUs (AMD EPYC, Intel Xeon).", "r²SCAN single point in our DFT code (131 atoms): 295 s on 16 vCPUs (AMD EPYC).", "r²SCAN single point in our DFT code, 3 runs (91 to 186 atoms): 55 to 343 s each on 16 vCPUs (AMD EPYC, Intel Xeon)."]}